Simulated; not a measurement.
{"formula": "Pd2Al3", "space_group": "I4/mmm", "property": "electric field gradients and quadrupole couplings", "method": {"name": "r²SCAN", "program": "our DFT code", "known_error": "In our tests on 74 crystals, 83 quadrupole couplings of various elements lay typically 10% from the measured ones, and within 25% four times in five, though small ones can be far off."}, "notes": ["The gradients are for atoms at rest. Vzz is the tensor's principal value of largest size. A coupling is the size of eQVzz/h, for the isotope's tabulated quadrupole moment Q (Stone, IAEA, INDC(NDS)-0833, 2021). A site's number counts its element's sites in the structure's order.", "The gradient at Pd is what is left of large parts that cancel. In our repeats of gradients over 0.3 × 10²¹ V/m² that passed our other checks, our DFT code's and VASP's sizes differed by over a quarter at 3 of 36 sites of Pd and 12 of 55 of Pt."], "caution": "Some of these results are doubtful; see the notes after them.", "values": {"sites": {"Pd": {"Vzz_1e21_V_per_m2": -3.02, "asymmetry": 0.0, "isotope": "105Pd", "quadrupole_coupling_size_MHz": 48.2, "highest_NQR_line_MHz": 14.4}, "Al1": {"Vzz_1e21_V_per_m2": -0.52, "asymmetry": 0.0, "Vzz_axis": "along c (towards a neighbouring Al)", "isotope": "27Al", "quadrupole_coupling_size_MHz": 1.84, "highest_NQR_line_MHz": 0.552}, "Al2": {"Vzz_1e21_V_per_m2": -0.84, "asymmetry": 0.0, "Vzz_axis": "along c (along its bonds to Al and Pd)", "isotope": "27Al", "quadrupole_coupling_size_MHz": 2.99, "highest_NQR_line_MHz": 0.897}}}, "structure": {"cell": {"a": 3.192, "c": 14.273}, "sites": [["Pd", "4e", 0, 0, 0.3934], ["Al", "2a", 0, 0, 0], ["Al", "4e", 0, 0, 0.195]], "relaxed_in": "r²SCAN", "starting_structure": "a calculated one from the Alexandria database"}, "ground_state": {"method": "r²SCAN", "program": "our DFT code", "energy_above_hull_meV_per_atom": 82, "magnetic_order": "none"}, "notes_on_the_results": {"notes": ["By Löwdin's projections, Al1's p orbital along the axis of Vzz holds 0.75 electrons, and the two across it 0.77 each on average; Al2's p orbital along the axis of Vzz holds 0.81 electrons, and the two across it 0.73 each on average. These counts move charge from anions to cations, so they compare only between sites with like neighbours, and to about 0.03 electron. In our tests an imbalance of under 0.2 electron followed the gradient poorly.", "At Pd, a coarser mesh of k-points may change the gradient by up to a quarter, or by 0.04 × 10²¹ V/m² where it is small.", "The remaining notes are on the crystal's structure and ground state.", "The crystal lies 82 meV per atom above another structure of this formula, one from the Materials Project in space group P-3m1."]}, "run_times": {"this_property": ["Our DFT code, r²SCAN single point with electric field gradients, 2 runs (5 atoms): 11 s (2,700 k-points) and 19 s (5,400 k-points) on 4 vCPUs (Intel Xeon).", "Our DFT code, r²SCAN single point (5 atoms, 1,600 k-points): 22 s on 4 vCPUs (Intel Xeon).", "Together these used 3.5 vCPU-minutes."]}}